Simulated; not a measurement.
{"formula": "Na5TaO5", "space_group": "C2/c", "property": "spin–orbit splittings at the band edges", "method": {"name": "r²SCAN with spin–orbit coupling", "program": "our DFT code", "known_error": "In our tests on 11 semiconductors with no atom heavier than tellurium, r²SCAN's split-off energies were typically 5% under the measured ones (in Carrier and Wei, arXiv:cond-mat/0403409), while its gaps are usually too narrow, and its spin splittings have had only one test against measurement (Sakano et al., arXiv:1205.3005)."}, "notes": ["The bands, and so the gap, were made self-consistent with spin–orbit coupling, with no atom moved.", "The crystal has an inversion, which with time reversal keeps every level twofold, so no band's spins are split.", "The remaining notes are on the crystal's structure and ground state.", "In a wide-gap oxide of Ti, V, Nb, Ta, Mo or W, the gap in r²SCAN is typically 0 to 15% below the measured edge of absorption, by our tests."], "values": {"r²SCAN_gap_without_the_coupling_eV": 3.08, "r²SCAN_gap_with_the_coupling_eV": 3.08, "valence_top_at": "Γ", "conduction_bottom_at": "Γ", "valence_spin_splitting_meV": 0, "valence_spin_splitting_coefficient_α_eV_Å": 0, "conduction_spin_splitting_meV": 0, "conduction_spin_splitting_coefficient_α_eV_Å": 0}, "structure": {"cell": {"a": 6.264, "b": 10.199, "c": 9.984, "beta": 106.72}, "sites": [["Na", "4e", 0, 0.1699, 0.25], ["Na", "8f", 0.166, 0.3413, 0.0786], ["Na", "8f", 0.1705, 0.1147, 0.5492], ["Ta", "4e", 0, 0.5922, 0.25], ["O", "4e", 0, 0.4067, 0.25], ["O", "8f", 0.1318, 0.3286, 0.6182], ["O", "8f", 0.2033, 0.1068, 0.1047]], "relaxed_in": "r²SCAN", "starting_structure": "a calculated one from the Materials Project"}, "ground_state": {"method": "r²SCAN", "program": "our DFT code", "energy_above_hull_meV_per_atom": 0, "magnetic_order": "none"}, "notes_on_the_results": {"notes": ["Without the coupling, neither edge is a threefold level that lies clear of the other bands, so no split-off energy is given.", "The remaining notes are on the crystal's structure and ground state.", "An estimate puts this formula's other structure higher. It rests on a stored DFT result in ABINIT's r²SCAN, shifted by a fit to the scale of our DFT code's r²SCAN. Only the shift depends on a structure that a learned potential relaxed."]}, "run_times": {"this_property": ["Our DFT code, r²SCAN+SOC single point with band energies (22 atoms, 45 k-points, with a search for the band edges over many further k-points): 26 s on 16 vCPUs (AMD EPYC)."]}}